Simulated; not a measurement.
{"formula": "KMnF4·H2O", "space_group": "C2/c", "property": "refractive index and optical absorption", "method": {"name": "r²SCAN+U by independent particles, moved to HSE06's gap, without excitons, local fields, phonons or spin–orbit coupling", "program": "dft", "known_error": "We have no test on magnets, and in our tests on 54 other crystals with direct gaps over 1.2 eV, it missed the refractive index measured below the gap by 3% on average."}, "notes": ["In a magnet one shift for all transitions is crude, and those within an ion's own shell, which colour many such crystals, are missing.", "The onsets share the error of HSE06's gap. In our tests on 44 magnetic insulators of 3d metals, HSE06 missed the measured gap, mostly an edge of absorption, by 0.7 eV on average, and was usually too wide.", "Coordinates of k are in the reciprocal axes of the conventional cell.", "The remaining notes are on the crystal's structure and ground state.", "In our tests on five chlorides and bromides, the gap in r²SCAN with a U was up to 1.5 eV too narrow. We have tested no fluoride, whose gap may be several eV too narrow.", "r²SCAN+U can choose the wrong magnetic order, or give one to a crystal that really has none."], "caution": "Some of these results are doubtful; see the notes after them.", "structure": {"cell": {"a": 13.706, "b": 6.181, "c": 10.332, "beta": 103.42}, "sites": [["K", "8f", 0.0784, 0.2392, 0.4432], ["Mn", "4c", 0.25, 0.25, 0], ["Mn", "4e", 0, 0.7468, 0.25], ["O", "8f", 0.2389, 0.3165, 0.1976], ["H", "8f", 0.1804, 0.4052, 0.2003], ["H", "8f", 0.2035, 0.1059, 0.7496], ["F", "8f", 0.069, 0.4689, 0.6826], ["F", "8f", 0.073, 0.0394, 0.6886], ["F", "8f", 0.1013, 0.2416, 0.9404], ["F", "8f", 0.2476, 0.4642, 0.4643]], "relaxed_in": "r²SCAN+U (U = 1.7 eV on Mn)", "starting_structure": "a measured one from the Crystallography Open Database"}, "values": {"refractive_index_at_long_wavelengths": 1.49, "electronic_permittivity": 2.23, "refractive_index_at_589_nm": 1.51, "refractive_index_at_589_nm_by_polarisation": {"nearly perpendicular to the ab plane": 1.47, "at 8° from a": 1.51, "along b": 1.54}, "birefringence_at_long_wavelengths": 0.073, "birefringence_at_589_nm": 0.077, "abbe_number": 52, "onset_of_direct_absorption_at_1_per_μm_eV": 3.88, "onset_above_band_gap_eV": 0.15, "onset_of_direct_absorption_at_10_per_μm_eV": 6.58, "direct_absorption_at_589_nm_per_μm": 0, "efficiency_of_an_ideal_solar_cell_0.5_μm_thick_by_direct_absorption_percent": 0.1}, "ground_state": {"method": "r²SCAN+U", "program": "dft", "energy_above_hull_meV_per_atom": 3, "magnetic_order": "ferrimagnetic"}, "notes_on_the_results": {"notes": ["Every transition is moved up by 1.68 eV, which makes the least direct gap 3.77 eV, as in HSE06. The band gap in HSE06 is 3.74 eV, and without phonons nothing is absorbed between the two.", "The transition across r²SCAN+U's least direct gap, at the zone-boundary point k = (1, 0, 0), is forbidden or nearly so: its Kane energy 2|p|²/m is under 0.01 eV. The first transition at that point whose mean Kane energy is 1 eV or more lies 2.83 eV higher.", "Some polarisation reaches 1 per μm at 3.84 eV, but from 4.23 to 5.45 eV none does, and only at 5.62 eV do they all. The first polarisation lies at 26° from c and the last at 27° from a, 50° apart. In between, the strongest absorption falls back to 0.00 per μm, at 4.53 eV.", "Up to 11 eV, the mean ε₂, smoothed, has peaks of 1.2 at 6.8 eV, 1.8 at 8.0 eV, 1.9 at 8.8 eV and 1.4 at 10.7 eV.", "A weaker band lies below the main absorption, and the onset at 1 per μm may be either's."]}, "run_times": {"this_property": ["HSE06 single point with band energies (36 atoms, 24 k-points, bands at 4 k-points, spin-polarised): 1.9 min on 16 vCPUs (AMD EPYC).", "r²SCAN+U single point with independent-particle optics, 2 runs (36 atoms, 108 k-points, spin-polarised): 70 s (1 k-point for the optics, 69 empty bands) and 48 min (117 empty bands) on 16 vCPUs (AMD EPYC).", "Together these used 14 vCPU-hours."]}}